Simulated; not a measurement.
{"material": "amorphous Ge₁₄Si₆Te₆₁Se₁₉", "family": "selector and phase-change alloys", "design": {"base": "Te", "second": "Si", "second_percent": 6, "third": "Se", "third_percent": 19, "fourth": "Ge", "fourth_percent": 14}, "nominal_atomic_percent": {"Ge": 14.0, "Se": 19.0, "Si": 6.0, "Te": 61.0}, "method": "A learned potential (a NEP) cooled 6 melts of about 100 atoms (starting temperature 1200 K) at 0.7 K/ps, under 0.3 GPa, and another, PET-MAD, annealed them. r²SCAN+rVV10 then relaxed each glass's atoms and volume at 0 K. The melts were cooled under a load, which was chosen to bring six trial glasses near their measured densities. So fast a quench leaves more disorder than a real glass has, and the composition may really crystallise or unmix. VASP then calculated the cells in r²SCAN+rVV10 at one k-point, without spin. A cell counts as relaxed if no force is over 0.15 eV/Å. A learned potential proposes how the ions follow a strain or a field, and directions in which it slides are pinned. That can leave one cell's modulus a fifth too high. The moduli are Voigt's averages, an upper bound. Neighbours are counted within 0.4 Å of the sum of their covalent radii but not across four-membered rings, and their means are over the atoms. The mean bond length averages each kind of bond's median. The formation energy is from the elements' crystals and molecules, whose runs had their own cutoff and k-meshes, with no correction. The electrons' responses are plain r²SCAN's. The spectrum is of independent electrons on a finer mesh, with the empty bands raised by HSE06's shift. Tauc's line is fitted where α is 100,000 to 400,000 per cm. The index is at 1550 nm, from that spectrum alone. The index leaves out the defects' absorption, below the Tauc gap or under 0.25 eV in r²SCAN. A nearly gapless cell's index can be a fifth from the others'.", "check_against_measurements": {"summary": "Against measurements on chalcogenide films and glasses, this method's mean error, and its root-mean-square error in a change, were: density 3% low and 4% (32 cases, and 1 with no value); Young's modulus 14% low and 20% (32 cases); index 7% high and 11% (18 cases); dielectric constant κ 4% high and 24% (8 cases, and 2 with no value); Tauc gap 22% low and 29% (27 cases). Over amorphous materials of all sorts, they were 1% high and 2% for 50 bond lengths, and 1% high and 13% for 53 coordination numbers. Between like materials the Tauc gap did no better than predicting no change. There were too few cases to judge dielectric constant κ. No formation energy or thermal conductivity was compared.", "properties": {"density": {"bar": "met", "least_change_taken_as_resolved": "10%"}, "Young's modulus": {"bar": "missed, with an error in a change of 20%, against a bar of 13% and 44% for predicting no change", "least_change_taken_as_resolved": "22%"}, "refractive index": {"bar": "missed, with an error in a change of 11%, against a bar of 3.5% and 22% for predicting no change", "least_change_taken_as_resolved": "13%"}, "mean bond length": {"bar": "missed, with an error in a change of 2.7% among films, against a bar of 2% and 22% for predicting no change", "least_change_taken_as_resolved": "4%"}, "mean coordination number": {"bar": "missed, with an error in a change of 13% (15% among films), against a bar of 10% and 69% for predicting no change", "least_change_taken_as_resolved": "17%"}}, "failed": {"Tauc gap, between like materials": "an error in a change of 29%, against a bar of 9% and 24% for predicting no change"}}, "remarks": ["Tauc's line is fitted to the cells' mean r²SCAN spectrum of independent electrons, raised by that much, where α is 100,000 to 400,000 cm⁻¹."], "density_g_per_cm3": {"mean": 5.062, "standard_error": 0.011, "cells": 6}, "youngs_modulus_gpa": {"mean": 18.234, "standard_error": 0.928, "cells": 6}, "refractive_index": {"mean": 3.954, "standard_error": 0.034, "cells": 4}, "tauc_gap_ev": {"mean": 0.767, "standard_error": 0.03, "cells": 4}, "mean_coordination": {"mean": 2.51, "standard_error": 0.021, "cells": 6}, "mean_bond_length_angstrom": {"mean": 2.613, "standard_error": 0.006, "cells": 6}, "formation_energy_ev_per_atom": {"mean": -0.021, "standard_error": 0.002, "cells": 6}, "reuss_lower_bound_on_youngs_modulus_gpa": 16.813, "neighbours": {"Ge": {"Ge": {"number": 0.119, "median_distance_angstrom": 2.543}, "Se": {"number": 1.131, "median_distance_angstrom": 2.398}, "Te": {"number": 2.619, "median_distance_angstrom": 2.628}}, "Se": {"Ge": {"number": 0.833, "median_distance_angstrom": 2.398}, "Si": {"number": 0.982, "median_distance_angstrom": 2.293}, "Te": {"number": 0.175, "median_distance_angstrom": 2.623}}, "Si": {"Se": {"number": 3.111, "median_distance_angstrom": 2.293}, "Te": {"number": 0.889, "median_distance_angstrom": 2.526}}, "Te": {"Ge": {"number": 0.601, "median_distance_angstrom": 2.628}, "Se": {"number": 0.055, "median_distance_angstrom": 2.623}, "Si": {"number": 0.087, "median_distance_angstrom": 2.526}, "Te": {"number": 1.47, "median_distance_angstrom": 2.82}}}, "spectrum": {"note": "Near and below the gap it includes the defect states that so fast a quench leaves.", "photon_energy_ev": [0.3, 0.8, 1.3, 1.8, 2.3, 2.8, 3.3, 3.8], "epsilon_2": [0.0, 2.445, 5.683, 11.31, 12.912, 12.609, 11.116, 9.202]}, "notes_on_the_results": {"remarks": ["Cell 1 gave no response to a field. The electrons didn't reach self-consistency.", "Cell 2 gave no response to a field. The electrons didn't reach self-consistency.", "Cell 4 gave no response to a field. Its gap in r²SCAN is under 0.25 eV, which is too narrow for a finite field.", "HSE06's highest filled and lowest empty levels at Γ, which may be a defect's, lie 0.43, 0.84, 0.81, 0.44 eV apart in the cells. It puts the six levels on each side of the gap 0.34 eV further apart, on average, than r²SCAN does.", "The cells' own indices are 3.863, 3.949, 4.003, 4.009, and those cells' mean density is 5.071 g/cm³.", "These cells' mean spectrum absorbs at the index's wavelength (α is about 30,000 cm⁻¹), so that figure is the real part."]}, "run_times": ["melt and quench on a learned NEP in LAMMPS, and an anneal on PET-MAD-S 1.6, 6 runs (100 atoms): 880 to 947 s each on 4 vCPUs (AMD EPYC).", "r²SCAN+rVV10 relaxation in VASP, 6 runs (100 atoms): 1,023 to 2,242 s each on 16 vCPUs (AMD EPYC, Intel Xeon).", "r²SCAN response to a field in VASP, with no result, 3 runs: 132 to 11,059 s each on 16 vCPUs (AMD EPYC, Intel Xeon).", "r²SCAN+rVV10 elastic constants in VASP, 6 runs (100 atoms): 1,090 to 1,569 s each on 16 vCPUs (AMD EPYC, Intel Xeon).", "HSE06 levels in VASP, 4 runs (100 atoms): 172 to 568 s each on 16 vCPUs (AMD EPYC).", "r²SCAN optical spectrum in VASP, 4 runs (100 atoms): 577 to 872 s each on 16 vCPUs (AMD EPYC, Intel Xeon).", "r²SCAN response to a field in VASP (100 atoms): 2,396 s on 16 vCPUs (Intel Xeon).", "r²SCAN+rVV10 force constants in VASP (100 atoms): 777 s on 16 vCPUs (AMD EPYC)."]}